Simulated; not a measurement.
{"formula": "SrCaMg2Ni", "space_group": "P4/mmm", "property": "orbital make-up of the electronic states", "method": {"name": "r²SCAN, with Löwdin's projections of the states", "program": "our DFT code", "known_error": "In our tests on 61 crystals, our DFT code and VASP agreed within 0.05 eV on a centre and 1 point on a share nine times in ten, but another choice of orbitals often changes a share by 10 to 60% of itself, and typically moves a centre by 0.1 eV, or by 0.3 for an early metal's d and 0.7 for a metal's p."}, "notes": ["Our DFT code projects the states on free atoms' orbitals, made orthogonal by Löwdin's method, and our own script averages over energy, so counts and shares are approximate.", "A shell's centre is the mean energy of the middle 80% of its filled states, over all its element's atoms, and its marks are the means around their 10% and 90% points. Its count includes its share of the bonds, so a formally empty shell has one too.", "Energies are from the Fermi level, and states are counted down to −12 eV. A shell may have gaps between its marks, so its centre is a mean and needn't be a level. Weight in a distant band can pull a mark far out, and the centre too.", "Densities of states are of both spins, and are converged to about 5%, except beside narrow peaks and in dips. Those at the Fermi level are averaged over about 0.1 eV, so beside a steep edge they take in its tail.", "The empty d shells of Sr and Ca are projected on for the shares, and not for the counts.", "The d shells of Sr and Ca are wide enough to take in part of the neighbours' states, so their weight at the Fermi level can be too high."], "caution": "Some of these results are doubtful; see the notes after them.", "structure": {"cell": {"a": 5.169, "c": 5.197}, "sites": [["Sr", "1a", 0, 0, 0], ["Ca", "1c", 0.5, 0.5, 0], ["Mg", "2e", 0, 0.5, 0.5], ["Ni", "1d", 0.5, 0.5, 0.5]], "relaxed_in": "r²SCAN", "starting_structure": "a calculated one from the Alexandria database"}, "values": {"filled_shells": {"Ni 3d": {"electrons_per_atom": 9.2, "centre_eV": -1.66, "lower_mark_eV": -2.0, "upper_mark_eV": -1.2}}, "states_at_the_fermi_level_per_eV_per_atom": 0.57, "mean_states_per_eV_per_atom_in_ranges_from_the_fermi_level": {"−1.5 to 0 eV": 0.76, "−0.3 to 0 eV": 0.57, "0 to 0.3 eV": 0.58, "0 to 1.5 eV": 0.56}, "shares_at_the_fermi_level_percent": {"Sr 4d": 33, "Ca 3d": 13, "Ni 3d": 12, "the rest": 41}, "states_at_the_fermi_level_per_eV_per_atom_of_its_element": {"Sr 4d": 0.94, "Ca 3d": 0.38, "Ni 3d": 0.35}}, "ground_state": {"method": "r²SCAN", "program": "our DFT code", "energy_above_hull_meV_per_atom": 102, "magnetic_order": "ferromagnetic"}, "notes_on_the_results": {"notes": ["Within 1.5 eV of the Fermi level the density of states, per eV and atom and averaged over about 0.1 eV, is highest (2.64) at the lower end of that range. Within 1.5 eV of the Fermi level it is lowest (0.44) at +0.65 eV.", "The rest of the states lies in shells that aren't named, such as most elements' outer s, or in no orbital, as between the atoms. At the Fermi level it is so large that the named shells are a poor description. Most metals' empty p shells aren't projected on, so their neighbours' counts and shares take in part of that weight.", "The remaining notes are on the crystal's structure and ground state.", "DFT often gives a metal weak moments that the real one lacks, so this one's may not be real."]}, "run_times": {"this_property": ["Our DFT code, r²SCAN single point with density of states, 4 runs (5 atoms, 7×7×7 k-mesh, 13×13×13 k-mesh for the density of states, spin-polarised): 16 to 28 s each on 16 vCPUs, summing to 93 s.", "Of these, the runs added for the analysis of the shells (methods run: r²SCAN) used 12 vCPU-minutes.", "Of these, the runs added for the analysis of the Fermi level (methods run: r²SCAN) used 13 vCPU-minutes.", "A calculation may also rest on runs that weren't added for it."]}}